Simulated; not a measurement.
{"step": "Ge–H + H on an anion → bare Ge + H₂, in a cell of charge +1", "site": "a dangling bond on Ge, backed by two Si and one Ge", "place": "0.9 Å into the Si₀.₅Ge₀.₅ from interface 1, relaxed Si₀.₅Ge₀.₅(001) under SiO₂", "stack": "SiO₂ on relaxed Si₀.₅Ge₀.₅(001)", "series": ["H that takes the H off one passivated site (at H106, a dangling bond on Ge, backed by two Si and one Ge) in a stack of SiO₂ on relaxed Si₀.₅Ge₀.₅(001), by that H", "the step X–H + H on an anion → bare X + H₂, in a cell of charge +1 (X is the site's own atom), at the dangling bonds in a stack of SiO₂ on relaxed Si₀.₅Ge₀.₅(001)", "X–H + H on an anion → bare X + H₂, in a cell of charge +1 (X is the site's own atom), at the dangling bond that H106 leaves in a stack of SiO₂ on relaxed Si₀.₇₅Ge₀.₂₅(001), and in stacks of the same bonding, by the channel's share of Ge"], "model": "The clean cell has 212 atoms and is 11.1 × 11.1 Å in the plane. It repeats 18 Å of Si₀.₅Ge₀.₅ and 12 Å of amorphous SiO₂, with no vacuum. In the plane the Si₀.₅Ge₀.₅ has r²SCAN's lattice constant (a = 5.550 Å). The alloy is ordered, but its atoms that bond to the film's anions are all Si, and those that bear H are Ge. Its band edges are those of a 16-atom cell, which in r²SCAN lay within 0.06 eV (about 10% of the gap) of the mean of six random 64-atom ones. The film is one small, fully bonded network of about 2.2 g/cm³, which stands in for the glass. The channel's atoms with one, two and three bonds to O number 5, 2 and 1 at interface 1, and 4, 3 and 2 at interface 2. The cell is one of 48 networks that were annealed by switching bonds under a model of springs, with four H atoms on chosen sorts of site. The learned potential PET-MAD relaxed the lowest, and r²SCAN chose among eight for a low energy, a clean gap, a small field in the channel and a usual density. The cell was aged until 47 anneals and pushes with PET-MAD proposed nothing that r²SCAN put 0.01 eV lower. r²SCAN then relaxed its atoms and its period. A real interface has many local structures, and this is only one.", "method": "Plane-wave PAW DFT in our DFT code, with waves that fade out about a cutoff of 510 eV and end at 561, the one k-point (¼, ¼, ¼) and 0.01 eV of Gaussian smearing. A model of springs sketched routes for this step, with its possible partners and the sides from which they meet. A learned potential followed those, and proposed 4 routes. The meta-GGA r²SCAN took a single point at each one's top, and relaxed the ends of each, with all atoms free in a fixed lattice. It ran a climbing-image nudged elastic band of five inner images on 3 of them, and the one with about the lowest top is given, with a preference for the named bonds and for low ends. The screened hybrid HSE06 then relaxed that route's ends and band again. The values in the double range-separated hybrid HISS are single points on HSE06's structures. A charge's periodic images are removed by this study's own solution of Komsa and Pasquarello's model for layered dielectrics. A band edge is the bulk's in the same functional, lined up by the potential in its layer. Every functional's start, top and end were solved with a search for lower electronic states. This is one step at one site of one model, and another mechanism can be lower. The energies have no vibrations, tunnelling or temperature.", "known_errors": "Against 10 measured activation energies of H₂'s reaction with dangling bonds and of the H's loss, with zero-point terms, HSE06 was 0.35 eV off on average (16% of their size). That missed our marks, but beat predicting no change between like cases. The others' mean misses were: HISS 0.36 eV (17%), r²SCAN 0.39 eV (18%). At the Si and Ge of a channel, its barriers counted from H₂ in the gas were on average 0.33 eV too low (21%), and its energies to free an H atom 0.48 eV too high (18%). Some of the measured barriers count from H₂ dissolved in the oxide, which could move that first error by 0.1 eV (6%) either way. Those are all in Si, SiGe, SiC or SiO₂, and no other material's, passivant's or step's energy was checked. This stack's HSE06 barrier for electrons from Si₀.₅Ge₀.₅ into amorphous SiO₂, as a mean over its interfaces, is 0.82 eV (27%) under one laboratory's measurement. In 162 cases drawn at random, a wider search from another seed found a top over 0.1 eV lower in r²SCAN for 11, by up to 1.05 eV (65% of its barrier). In 124 cases, VASP's r²SCAN barrier on the same structures differed by 0.01 eV on average (0.9%). A site alone was relaxed once from the clean stack's structure, with no search for lower forms. ", "notes": ["In r²SCAN another route's start, with the reactants placed otherwise, lies 0.26 eV under this one's, so the barrier from there is that much higher."], "conventions": "The reaction energy is the end's less the start's. Each is this route's own local minimum, with the reactants or the products side by side, and their lowest form can lie well under it. Atoms keep their numbers in the clean stack, but for added ones and the site's own H, which follow those, and z runs across the layers. Each near atom is given in one periodic image, so a bond may cross the cell's edge. An IAO charge is an atom's charge in our DFT code's intrinsic atomic orbitals. This thin cell's gap is wider than the bulk's, so it can hold a carrier on atoms that it would leave in a thick layer.", "bonds_in_HSE06": {"broken": ["Ge102–H213", "O212–H214"], "formed": ["H213–H214"]}, "barrier_eV": {"HSE06": 0.66, "HISS": 0.79, "r²SCAN": 0.56}, "reverse_barrier_eV": {"HSE06": 0.51, "HISS": 0.62, "r²SCAN": 0.52}, "reaction_energy_eV": {"HSE06": 0.15, "HISS": 0.17, "r²SCAN": 0.04}, "eV over the neutral dangling bond alone, H₂ in the gas and a hole at the valence edge of Si₀.₅Ge₀.₅": {"start": {"HSE06": 0.18, "HISS": 0.02, "r²SCAN": 0.49}, "top": {"HSE06": 0.84, "HISS": 0.8, "r²SCAN": 1.05}, "end": {"HSE06": 0.33, "HISS": 0.18, "r²SCAN": 0.54}}, "agreement_of_the_functionals": {"spread_of_the_barrier": "0.23 eV, or 35% of HSE06's barrier", "all_give_the_reaction_energy_one_sign": true}, "paths": {"HSE06": {"distance_along_it_angstrom": [0.0, 0.16, 1.01, 1.47, 1.68, 2.25, 2.83], "uncorrected_energy_eV": [0.0, 0.0, 0.67, 0.4, 0.31, 0.19, 0.16], "lengths_angstrom": {"Ge102–H213": [1.56, 1.56, 1.77, 2.02, 2.11, 2.22, 2.17], "O212–H214": [0.98, 0.98, 1.37, 1.86, 2.03, 2.43, 2.87], "H213–H214": [2.0, 1.98, 0.95, 0.78, 0.77, 0.77, 0.77]}}, "r²SCAN": {"distance_along_it_angstrom": [0.0, 0.42, 0.99, 1.48, 2.02, 2.34, 2.77], "uncorrected_energy_eV": [0.0, 0.05, 0.57, 0.3, 0.13, 0.08, 0.07], "lengths_angstrom": {"Ge102–H213": [1.56, 1.57, 1.76, 2.04, 2.23, 2.27, 2.29], "O212–H214": [0.98, 0.99, 1.37, 1.88, 2.26, 2.49, 2.81], "H213–H214": [2.01, 1.68, 0.95, 0.78, 0.76, 0.76, 0.76]}}}, "hydrogen's_vibrations_in_r²SCAN": {"moving_atoms_with_all_others_held": ["H213", "H214"], "harmonic_modes_per_cm": {"start": [416, 574, 646, 1142, 1956, 3352], "top": ["783i", 501, 1035, 1108, 1440, 1648], "end": [169, 253, 275, 376, 522, 4089]}, "zero_point_energy_to_add_eV": {"barrier": {"H": -0.146, "D": -0.103}, "reverse_barrier": {"H": 0.003, "D": 0.002}, "reaction_energy": {"H": -0.149, "D": -0.105}}}, "rates": {"about": "Estimates as (kT/h) exp(−barrier/kT), with any zero-point term above, and with no entropy or tunnelling. They are for atoms that already lie as at that end, so the supply of a reactant isn't in them. A barrier under 0.15 eV has none, nor has a path with no top between its ends, or an end that is held or that lies over a dip. The isotope ratio is from the harmonic partition functions of the modes above. An error of 0.1 eV is a factor of 18 at 125 °C, and of 6 at 400 °C.", "forward at 125 °C": {"log10_per_second": {"HSE06": 6.4, "HISS": 4.8, "r²SCAN": 7.7}, "spread_in_decades": 2.9, "rate_over_that_with_D_for_every_moving_H": 4.2}, "forward at 400 °C": {"log10_per_second": {"HSE06": 9.3, "HISS": 8.3, "r²SCAN": 10.0}, "spread_in_decades": 1.7, "rate_over_that_with_D_for_every_moving_H": 2.5}, "reverse at 125 °C": {"log10_per_second": {"HSE06": 6.4, "HISS": 5.0, "r²SCAN": 6.3}, "spread_in_decades": 1.4, "rate_over_that_with_D_for_every_moving_H": 2.1}, "reverse at 400 °C": {"log10_per_second": {"HSE06": 9.3, "HISS": 8.5, "r²SCAN": 9.2}, "spread_in_decades": 0.8, "rate_over_that_with_D_for_every_moving_H": 2.0}}, "electrons_in_HSE06": {"gap of Si₀.₅Ge₀.₅, eV": 0.93, "start": {"iao_charges": {"H213": -0.07, "H214": 0.42, "Ge102": -0.1, "O212": -0.73}}, "top": {"iao_charges": {"H213": -0.07, "H214": 0.25, "Ge102": 0.06, "O212": -0.81}, "localised orbitals over the valence edge of Si₀.₅Ge₀.₅": [{"eV": 0.77, "spin": "both", "filling": 0.0, "largest_shares": {"Ge102": 0.14, "Si101": 0.06, "Ge91": 0.06, "H214": 0.06}}]}, "end": {"iao_charges": {"H213": 0.09, "H214": 0.05, "Ge102": 0.14, "O212": -0.91}, "localised orbitals over the valence edge of Si₀.₅Ge₀.₅": [{"eV": 0.64, "spin": "both", "filling": 0.0, "largest_shares": {"Ge102": 0.31, "H214": 0.07, "H213": 0.06, "O143": 0.05}}]}}, "ends_in_HSE06": {"start": [{"atom": "H213", "bonds_angstrom": {"Ge102": 1.556}}, {"atom": "H214", "bonds_angstrom": {"O212": 0.977}}, {"atom": "Ge102", "bonds_angstrom": {"H213": 1.556, "Si105": 2.402, "Si94": 2.427, "Ge91": 2.482}, "bond_angles_degrees": [102.4, 105.9, 107.9, 108.6, 113.5, 118.0]}, {"atom": "O212", "bonds_angstrom": {"H214": 0.977, "Si141": 1.725, "Si101": 1.908}, "bond_angles_degrees": [106.1, 111.9, 142.0]}], "end": [{"atom": "H213", "bonds_angstrom": {"H214": 0.769}}, {"atom": "H214", "bonds_angstrom": {"H213": 0.769}}, {"atom": "Ge102", "bonds_angstrom": {"Si94": 2.417, "Si105": 2.419, "Ge91": 2.466}, "bond_angles_degrees": [112.2, 113.7, 123.9]}, {"atom": "O212", "bonds_angstrom": {"Si141": 1.623, "Si101": 1.66}, "bond_angles_degrees": [148.6]}]}, "near_atoms_in_HSE06_angstrom": {"start": {"H214": [-0.34, -0.39, 0.0], "H213": [1.18, 0.9, -0.18], "O212": [-1.04, -1.06, 0.13], "Ge102": [0.27, 2.06, -0.7], "Si141": [-0.56, -2.28, 1.25], "Si101": [-2.5, -0.52, -0.98], "O178": [0.35, -1.48, 2.31], "Si94": [-1.19, 0.91, -2.26], "O154": [0.28, -3.37, 0.45], "Ge89": [1.68, -2.03, -2.26], "Si105": [-0.73, 3.35, 1.06], "O195": [3.41, -1.37, 0.61], "O151": [-1.99, -2.84, 1.7], "O150": [-1.41, 2.65, 2.36], "O179": [-3.27, 0.97, 1.74], "Si97": [3.6, -1.28, -1.05], "Si104": [0.68, -3.84, -1.1], "Si128": [-4.06, 0.52, 0.4], "O158": [2.43, 3.05, 1.49], "O155": [3.8, 0.88, 1.61], "Ge91": [1.66, 3.59, -2.07], "O143": [-1.9, 4.07, 0.22], "O209": [0.31, 4.49, 1.57], "Si133": [3.92, 2.46, 1.59]}, "top, those over 0.1 Å from the start": {"H214": [0.0, 0.0, 0.0], "H213": [0.72, 0.61, -0.04], "O212": [-0.97, -0.96, 0.1], "Ge102": [0.1, 2.09, -0.78], "Si141": [-0.57, -2.18, 1.19], "Si101": [-2.38, -0.55, -0.88], "Si94": [-1.27, 0.87, -2.33]}, "end, those over 0.1 Å from the start": {"H214": [1.17, 0.51, -0.25], "H213": [1.47, 1.0, 0.26], "O212": [-1.13, -1.18, 0.07], "Ge102": [0.1, 2.26, -0.86], "Si101": [-2.39, -0.59, -0.84], "O151": [-1.94, -2.91, 1.81]}}, "other_routes_in_r²SCAN": ["Its top lies 0.02 eV under the given one's.", "Its top lies 0.08 eV over the given one's."], "run_times": ["r²SCAN relaxation in our DFT code (212 atoms): 49 s on 16 vCPUs (AMD EPYC).", "r²SCAN single point with a search for lower states in our DFT code, 5 runs (211 to 213 atoms): 142 to 337 s each on 16 vCPUs (AMD EPYC, Intel Xeon, Intel Xeon 6975P-C).", "sketches of the reaction's routes from a model of springs: 3 s on 2 vCPUs (AMD EPYC).", "searches for saddles and their ends with a learned potential, and not DFT (213 atoms): 17 s on one shared H100.", "r²SCAN single point in our DFT code, 4 runs (213 atoms): 35 to 46 s each on 16 vCPUs (AMD EPYC).", "r²SCAN relaxation of a reaction's end in our DFT code, 9 runs (211 to 213 atoms): 76 to 350 s each on 16 vCPUs (AMD EPYC, Intel Xeon).", "r²SCAN elastic band in our DFT code, 3 runs (213 atoms): 613 to 1,650 s each on 16 vCPUs (AMD EPYC, Intel Xeon).", "HSE06 relaxation in our DFT code (212 atoms): 384 s on 16 vCPUs (AMD EPYC).", "HSE06 single point with a search for lower states in our DFT code (212 atoms): 36 s on one H100.", "HSE06 relaxation of a reaction's end in our DFT code, 2 runs (213 atoms): 368 to 507 s each on 16 vCPUs (Intel Xeon, Intel Xeon 6975P-C).", "HSE06 elastic band in our DFT code (213 atoms): 1,750 s on 32 vCPUs (AMD EPYC).", "HSE06 single point with a search for lower states in our DFT code, 3 runs (213 atoms): 552 to 1,001 s each on 32 vCPUs (AMD EPYC, Intel Xeon).", "HSE06 relaxation of a reaction's end in our DFT code (211 atoms): 19 s on one H200.", "HSE06 single point with a search for lower states in our DFT code (211 atoms): 31 s on one H200.", "HISS single point with a search for lower states in our DFT code, 3 runs (213 atoms): 806 to 1,145 s each on 32 vCPUs (AMD EPYC, Intel Xeon).", "HISS single point with a search for lower states in our DFT code, 2 runs (211 to 212 atoms): 56 to 61 s each on one H200.", "r²SCAN displacements of hydrogen in our DFT code, 3 runs (213 atoms): 489 to 634 s each on 16 vCPUs (AMD EPYC 9755, Intel Xeon 6975P-C)."]}